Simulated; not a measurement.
{"formula": "K2MnU3O11", "space_group": "R-3c", "property": "band gap", "method": {"name": "HSE06, without phonons or spin–orbit coupling, but for the values that name the coupling", "program": "dft", "known_error": "In our tests on eight chalcogenides of divalent manganese, HSE06 missed the measured gap by 0.3 eV on average, and was about 1 eV too narrow in the one oxide."}, "notes": ["The least direct gap is taken within one spin.", "HSE06's band edges were sought on its k-mesh, at points where the ground state's bands lie at or near their edges, and where its own levels pointed to a narrower gap. So a place that symmetry doesn't fix is usually taken from those bands, and is only rough.", "Excitations within a partly filled d shell can absorb light far below this gap.", "That is with the moments along c, and is only an estimate, since a magnet's band edges may be other states in the two methods.", "Coordinates of k are in the reciprocal axes of the conventional cell.", "The remaining notes are on the crystal's structure and ground state.", "r²SCAN+U can choose the wrong magnetic order, or give one to a crystal that really has none."], "caution": "The crystal's structure or ground state is in some doubt; see the notes after the results.", "structure": {"cell": {"a": 6.841, "c": 36.893}, "sites": [["K", "12c", 0, 0, 0.1715], ["Mn", "6b", 0, 0, 0], ["U", "18e", 0.364, 0, 0.25], ["O", "12c", 0, 0, 0.0948], ["O", "18e", 0.7482, 0, 0.25], ["O", "36f", 0.0185, 0.2796, 0.5323]], "relaxed_in": "r²SCAN+U (U = 1.7 eV on Mn and 1 eV on uranium)", "starting_structure": "a measured one from the Crystallography Open Database"}, "values": {"band_gap_eV": 3.09, "gap_type": "indirect, but nearly direct", "valence_top_at": "Γ", "conduction_bottom_at": "near k = (0.32, 0.34, 0.23)", "least_direct_gap_eV": 3.11, "least_direct_gap_at": "Γ", "band_gap_with_spin_orbit_eV": 2.75, "sizes_of_the_largest_moments_within_atomic_spheres_μB": {"Mn": 4.3}}, "ground_state": {"method": "r²SCAN+U", "program": "dft", "energy_above_hull_meV_per_atom": 0, "band_gap_eV": 1.88, "band_gap_with_spin_orbit_eV": 1.54, "magnetic_order": "ferromagnetic"}, "notes_on_the_results": {"notes": ["Both edges belong to the majority spin.", "The gap with spin–orbit coupling is HSE06's, less the 0.34 eV that the coupling takes from the gap in r²SCAN+U on this structure.", "The remaining notes are on the crystal's structure and ground state.", "The ground state's band edges weren't searched for again with spin–orbit coupling, so its gap with that may be too wide."]}, "run_times": {"this_property": ["HSE06 single point with band energies (34 atoms, 16 k-points, bands at 3 k-points, spin-polarised): 7.7 min on 16 vCPUs (AMD EPYC)."]}}